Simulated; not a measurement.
{"formula": "V4O7F5", "space_group": "P1", "property": "effective masses", "method": {"name": "r²SCAN+U without spin–orbit coupling or phonons, as the bare bands' conductivity masses, averaged over each edge's carriers at 300 K", "program": "The DFT code and BoltzTraP2 26.3.1"}, "notes": ["A carrier's mass is the harmonic mean over directions.", "The distance to the next band is the least at one k-point, among the states within 0.1 eV of the edge.", "The moments are held in their order, which a real crystal may have lost at 300 K. Another order, even of nearly the same energy, can halve or double a heavy mass.", "Values are capped at 50 mₑ. A heavier mass is only rough, and the interpolation's noise can make it far too light.", "These masses can depend strongly on the U, and with the same U two codes differed by a quarter in one of our tests. Real carriers in such a crystal may hop as small polarons, which are left out.", "The remaining notes are on the crystal's structure and ground state.", "r²SCAN+U can choose the wrong magnetic order, or give one to a crystal that really has none.", "A U can give moments to a compound with one d electron that really has none, as it does the metal SrVO₃, and VO₂, whose ions really pair."], "caution": "Some of these results are doubtful; see the notes after them.", "structure": {"cell": {"a": 5.102, "b": 5.255, "c": 7.308, "alpha": 88.13, "beta": 89.84, "gamma": 89.44}, "sites": [["V", "1a", 0, 0, 0], ["V", "1a", 0.0431, 0.0632, 0.4907], ["V", "1a", 0.4906, 0.5094, 0.0579], ["V", "1a", 0.5643, 0.5344, 0.5609], ["O", "1a", 0.1273, 0.0307, 0.2793], ["O", "1a", 0.2579, 0.3226, 0.994], ["O", "1a", 0.4509, 0.5288, 0.278], ["O", "1a", 0.6231, 0.5319, 0.7777], ["O", "1a", 0.8256, 0.7551, 0.0652], ["O", "1a", 0.8435, 0.318, 0.4827], ["O", "1a", 0.9547, 0.0282, 0.781], ["F", "1a", 0.2466, 0.7461, 0.5709], ["F", "1a", 0.3318, 0.8268, 0.983], ["F", "1a", 0.342, 0.229, 0.576], ["F", "1a", 0.7543, 0.8327, 0.48], ["F", "1a", 0.7565, 0.2516, 0.0781]], "relaxed_in": "r²SCAN+U (U = 1 eV on V)", "starting_structure": "a calculated one from the Materials Project"}, "values": {"electron_mass_mₑ": 2.1, "electron_masses_by_direction_mₑ": {"at 10° from c": 1.1, "at 11° from [1−10]": 2.2, "at 3° from [110]": 12}, "electron_density_of_states_mass_mₑ": 3.5, "effective_density_of_conduction_states_at_300_K_per_cm3": 1.6e+20, "distance_to_the_next_conduction_band_of_its_spin_eV": 0.01, "hole_mass_mₑ": 7.2, "hole_masses_by_direction_mₑ": {"along [1−10]": 2.4, "at 2° from [110]": "over 50", "normal to the ab plane": "over 50"}, "hole_density_of_states_mass_mₑ": 13, "effective_density_of_valence_states_at_300_K_per_cm3": 1.1e+21, "distance_to_the_next_valence_band_of_its_spin_eV": 1.1}, "ground_state": {"method": "r²SCAN+U", "program": "dft", "energy_above_hull_meV_per_atom": 40, "magnetic_order": "antiferromagnetic"}, "notes_on_the_results": {"notes": ["Holes: 2.43 mₑ along [1−10], 220 at 2° from [110] and 17000 normal to the ab plane, with a harmonic mean of 7.22. Their density-of-states mass, with all bands and valleys, is 12.6 mₑ. At the edge's own wavevector, the next band of its spin lies 1.28 eV lower. Among the states within 0.1 eV of the edge, that vertical distance falls to about 1.10 eV.", "The gap of these bands, 1.39 eV, is well under HSE06's, 2.82, but HSE06 can overstate the gaps of such compounds, so either may be the nearer.", "The magnetic cell is twice as large as the crystal's primitive cell. That folds the bands, so the next band can be the same one, brought from another wavevector.", "The remaining notes are on the crystal's structure and ground state.", "Another structure of this formula, one from the Materials Project in space group P1 too but with its atoms arranged differently, lies 29 meV per atom below the crystal."], "on_the_method": {"known_error": "We have no test on magnets or on bands as narrow as its holes', whose masses depend strongly on the functional and the U, and whose real carriers often hop as small polarons."}}, "run_times": {"this_property": ["r²SCAN+U single point with band energies, 5 runs (32 atoms, 96 k-points, spin-polarised): from 1.9 min (bands at 68 k-points) to 8.5 min (bands at 320 k-points) on 16 vCPUs, summing to 24 min.", "BoltzTraP2, band interpolation and Boltzmann transport (32 atoms, 14 bands, 589 irreducible k-points): 6 s on 4 vCPUs (AMD EPYC).", "Together these used 6.4 vCPU-hours."]}}